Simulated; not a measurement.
{"formula": "Au2AgSn", "space_group": "Fm-3m", "property": "Mössbauer parameters", "of": {"nucleus": "119Sn"}, "method": {"name": "r²SCAN", "program": "dft", "known_error": "In our tests its isomer shifts missed 27 measured ones by 0.12 mm/s on average, and its splittings were typically a quarter off, and too large for tin(II)."}, "notes": ["The parameters are for atoms at rest. Velocities are for the γ ray of 23.87 keV.", "The isomer shift is against CaSnO₃ or SnO₂, from the density at the nucleus by a straight line that is fitted to the measured shifts of 27 sites. How well it ranks similar crystals hasn't been tested.", "The values leave out spin–orbit coupling."], "structure": {"cell": {"a": 6.757}, "sites": [["Au", "8c", 0.25, 0.25, 0.25], ["Ag", "4a", 0, 0, 0], ["Sn", "4b", 0.5, 0.5, 0.5]], "relaxed_in": "r²SCAN", "starting_structure": "a calculated one from the Alexandria database"}, "values": {"sites": {"Sn": {"isomer_shift_mm_per_s": 2.54, "quadrupole_splitting_mm_per_s": 0}}}, "ground_state": {"method": "r²SCAN", "program": "dft", "energy_above_hull_meV_per_atom": 78, "magnetic_order": "none"}, "notes_on_the_results": {"notes": ["By Löwdin's projections, Sn's valence shell holds 1.76 s and 2.96 p electrons. These counts move charge from anions to cations, so they compare only between sites with like neighbours, and to about 0.03 electron. In a few test crystals an s electron was worth about +3.6 mm/s of shift, and a p electron −0.4."]}, "run_times": {"this_property": ["r²SCAN single point with electric field gradients, 2 runs (4 atoms): 20 s (17×17×17 k-mesh) and 36 s (24×24×24 k-mesh) on 4 vCPUs (Intel Xeon).", "r²SCAN single point (4 atoms, 14×14×14 k-mesh): 13 s on 4 vCPUs (Intel Xeon).", "Together these used 4.6 vCPU-minutes."]}}